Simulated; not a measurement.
{"material": "amorphous SiO₂/largely crystalline HfO₂ with an oxide layer of 50% Mg and 50% Sc, at 10.9×10¹⁴ cations/cm²", "family": "thinner and thicker dipole layers between amorphous silica and largely crystalline hafnia", "design": {"dopant": "Sc", "codopant": "Mg", "share": 50, "cations": 12}, "added_cations_1e14_per_cm2": {"Mg": 5.44, "Sc": 5.44}, "method": "Learned potentials made this structure. NEP89 quenched the two films, and PET-MAD relaxed them, and then, with every mass set to 25 u, melted the middle of the stack at 5000 K, held it at 3200 K for 4.5 ps, cooled it to 1400 K in 9 ps and then to 100 K, and relaxed it. r²SCAN at 500 eV (PAW, Γ point, dipole correction) then relaxed it for up to 12 steps, towards 0.12 eV/Å. Atoms tagged 0 stayed where the potentials put them, and those tagged 2 moved as one body. The undoped stacks' and crystalline oxides' values were calculated beforehand in the DFT code, with the same PAW files. A threshold shift is the vacuum step of a blank, which is the same stack with a layer of HfO₂, less this stack's. The blank's layer has as many cations as this one. What HSE06 adds to the blank is taken from a blank with eight. No cell was tested for whether bonds still join the silica to the hafnia.", "check_against_measurements": "At this dose the method failed its check. With La, Al and Y, mean shifts from the blank were 0.37 V off, where predicting no shift gives 0.29, though the three came out in the measured order. From the stack with no layer, which wasn't the check's zero, they were 0.20 V off. The measured values were interpolated or scaled from other doses, and the other elements and quantities are unchecked at this one. Measured with Mg alone, in other stacks: −0.2 V (Ritzenthaler et al., ICICDT 2015) and −0.5 V (Sato et al., VLSI Symposium 2008), both at unknown doses. Measured with Sc alone, in other stacks: −0.05 V for a whole film of its oxide, with fixed charge taken out (Adachi et al., ECS Transactions 11(4), 157, 2007).", "limits": "There is no silicon channel, gate metal or fixed charge, and the layer was put at the interface by hand. The potentials have no explicit long-range electrostatics. PET-MAD's energies favour large dipoles more than r²SCAN's do, so it probably exaggerates differences between layers. The slab's free faces can set its gap. The melt's height is fixed by an assumed volume for each oxide, which the added thickness mostly repeats.", "note": "This is one small glass. Its step scatters from glass to glass by 0.6 to 1.2 V, depending on the layer, so only the mean of many is a prediction. A state's shares are as the DFT code divides it among the atoms, and another division would give other shares.", "zero_of_the_shifts": "The blank only adds HfO₂ to HfO₂, which should shift nothing, yet its vacuum step lies 0.41 ± 0.05 V from that of the stack with no layer, for an unknown cause. So the zero of these shifts is unsure by about that much, and those from the blank were mostly more negative than the measured ones.", "threshold_shift_of_all_cells_V": {"mean": -0.558, "standard_error": 0.078, "cells": 127, "mean_from_the_stack_with_no_layer": -0.146}, "r2SCAN": {"vacuum_step_hafnia_less_silica_eV": -1.874, "slab_gap_eV": 3.995, "highest_filled_state_shares": {"O": 0.93, "Si": 0.03, "Hf": 0.0, "Mg": 0.01, "Sc": 0.02}, "lowest_empty_state_shares": {"O": 0.39, "Si": 0.0, "Hf": 0.61, "Mg": 0.0, "Sc": 0.0}, "threshold_shift_V": 0.323, "largest_force_left_eV_per_angstrom": 0.059, "dopants": {"Mg": {"effective_coordination_number": 4.56, "oxygen_bond_angstrom": 2.014, "share_of_its_oxygens_on_Si": 0.54, "share_of_its_oxygens_on_Hf": 0.46}, "Sc": {"effective_coordination_number": 4.76, "oxygen_bond_angstrom": 2.062, "share_of_its_oxygens_on_Si": 0.32, "share_of_its_oxygens_on_Hf": 0.68}}, "Si_O_Si_bridges": 39, "oxygens_on_one_Si": 18, "O_O_bonds": 0}, "structure_from_the_learned_potentials": {"cell_angstrom": [10.5, 10.5, 29.0], "elements": "O Si Si O O O Si O O O O Si O Si Si O Si Si O O O Si Si O O O O O O O O O Si O O O Si Si O O O Si O O O O Si O Si O Si O O O O Si O O Si Si O O Si Si O O Si O Si O O O Hf O O Hf O O Hf O O O Hf Hf Hf O O Hf O O Hf O O Hf O O O Hf O O O O O O Hf Hf O O O O O O O O O O O Hf Hf O O O O O O Hf Hf O O Hf O O Hf Hf Hf O O O O Hf O Hf Hf Hf Mg O O O O Sc O Mg Sc Sc O O Mg Sc O O O Sc O O O Mg Sc Mg Mg O O", "tags": "110111100111101011111011101101111001010000000011000001100111110010010000122122112221122122111222111111122111211212221221112122122211222221111221111111111111111111111111111", "positions_angstrom": [[1.507, 2.522, 9.473], [1.613, 7.945, 9.246], [0.545, 3.571, 8.718], [3.034, 9.329, 13.124], [10.439, 4.537, 9.932], [8.379, 3.025, 11.895], [4.923, 1.702, 11.408], [4.433, 6.752, 5.131], [5.133, 9.379, 5.626], [9.473, 9.092, 10.506], [4.855, 5.464, 9.355], [10.003, 6.085, 10.191], [5.556, 3.135, 11.874], [8.955, 9.348, 6.767], [9.54, 8.365, 11.945], [5.259, 4.156, 5.186], [2.379, 4.767, 13.018], [5.584, 7.312, 15.615], [6.832, 3.084, 16.781], [5.587, 1.47, 9.974], [6.871, 5.107, 12.431], [8.358, 6.497, 8.021], [2.973, 10.13, 14.516], [9.229, 0.948, 13.266], [3.232, 1.584, 11.28], [4.256, 7.725, 7.568], [8.513, 6.352, 9.643], [10.079, 6.771, 11.692], [6.817, 6.023, 7.944], [2.006, 0.972, 14.295], [0.587, 6.81, 15.987], [5.935, 8.077, 14.174], [5.726, 10.447, 9.335], [9.848, 2.943, 7.743], [9.446, 10.3, 7.981], [7.24, 0.28, 15.552], [4.066, 5.213, 5.565], [1.891, 2.563, 11.056], [5.896, 3.523, 7.597], [5.955, 1.586, 5.671], [10.474, 4.151, 5.454], [6.244, 3.152, 6.051], [1.408, 8.662, 7.804], [2.59, 8.597, 5.563], [10.284, 9.016, 5.842], [8.441, 7.936, 7.341], [7.026, 3.806, 11.443], [9.181, 1.105, 10.399], [6.064, 0.06, 6.285], [7.864, 3.404, 5.864], [1.165, 8.214, 6.271], [2.559, 4.74, 5.117], [1.379, 4.453, 7.62], [7.286, 9.996, 9.465], [5.268, 0.496, 12.394], [1.242, 4.994, 6.068], [0.971, 6.608, 6.1], [2.66, 6.707, 9.289], [9.451, 1.765, 11.865], [8.863, 10.262, 9.541], [4.723, 9.468, 10.036], [7.022, 4.096, 9.874], [9.262, 3.897, 6.529], [3.867, 6.323, 8.358], [1.857, 8.782, 10.597], [5.434, 0.229, 7.785], [4.122, 8.143, 5.97], [0.273, 7.053, 9.204], [6.134, 4.733, 8.658], [9.126, 5.378, 7.171], [7.634, 10.082, 6.128], [3.843, 5.244, 7.164], [3.625, 2.146, 18.356], [5.453, 7.604, 22.066], [5.452, 10.327, 21.873], [1.754, 5.212, 19.675], [8.952, 7.603, 22.065], [7.204, 5.117, 23.828], [0.935, 8.335, 17.065], [0.143, 6.354, 20.298], [8.955, 10.327, 21.873], [0.202, 2.677, 23.878], [8.952, 3.824, 23.454], [8.983, 5.315, 19.691], [0.092, 10.467, 14.631], [3.702, 5.118, 23.828], [8.95, 2.353, 22.065], [7.396, 6.621, 13.593], [3.702, 7.926, 23.88], [7.202, 2.676, 23.883], [9.028, 10.474, 19.658], [0.21, 0.994, 20.294], [5.536, 5.928, 18.079], [8.954, 9.074, 23.456], [0.203, 7.926, 23.879], [0.203, 10.368, 23.83], [4.145, 7.476, 16.264], [3.832, 7.262, 18.257], [9.189, 3.807, 16.414], [2.618, 8.984, 18.314], [5.996, 5.763, 15.068], [7.176, 6.393, 20.276], [7.185, 0.943, 20.25], [0.201, 5.118, 23.828], [1.953, 3.824, 23.454], [5.637, 4.945, 19.798], [5.169, 3.123, 19.235], [5.185, 8.394, 19.228], [7.202, 10.366, 23.83], [1.695, 1.228, 18.114], [8.91, 1.416, 18.246], [8.954, 5.077, 21.87], [3.692, 0.682, 20.025], [1.953, 10.326, 21.873], [5.453, 5.078, 21.872], [5.453, 2.353, 22.067], [7.503, 3.939, 19.615], [5.453, 3.824, 23.455], [7.202, 6.489, 22.354], [1.956, 6.516, 18.179], [0.563, 2.087, 11.861], [1.304, 3.736, 16.53], [1.953, 2.352, 22.065], [8.476, 6.154, 17.97], [3.703, 2.677, 23.881], [3.702, 1.237, 22.356], [0.08, 2.585, 17.607], [7.203, 7.926, 23.882], [1.952, 5.078, 21.871], [1.953, 9.074, 23.455], [7.608, 9.342, 18.743], [3.734, 6.076, 20.121], [0.202, 6.488, 22.354], [5.453, 9.074, 23.456], [0.201, 1.238, 22.355], [1.952, 7.604, 22.063], [3.702, 10.368, 23.831], [2.612, 3.557, 19.201], [2.538, 6.309, 12.877], [1.751, 10.341, 19.591], [1.861, 9.391, 15.513], [7.202, 1.238, 22.356], [3.702, 6.489, 22.354], [5.59, 10.235, 19.656], [5.478, 4.026, 13.85], [10.2, 1.534, 15.762], [10.464, 4.042, 19.066], [9.834, 9.31, 16.096], [6.813, 7.81, 16.55], [8.131, 2.161, 15.335], [4.455, 10.497, 15.066], [6.953, 7.452, 18.558], [7.006, 2.324, 18.602], [6.121, 10.174, 13.956], [8.099, 8.245, 12.66], [8.636, 5.802, 14.812], [3.387, 9.863, 11.273], [2.351, 2.868, 15.104], [1.096, 4.248, 13.914], [6.451, 2.432, 14.354], [0.066, 9.287, 18.865], [7.556, 5.076, 16.566], [2.328, 4.02, 11.548], [3.563, 3.99, 13.875], [0.107, 8.983, 13.001], [5.499, 1.569, 16.01], [0.058, 5.07, 15.45], [7.968, 9.413, 16.738], [1.778, 7.956, 12.505], [3.814, 2.475, 16.411], [5.461, 0.858, 18.008]]}, "structure_after_r2SCAN": {"cell_angstrom": [10.5, 10.5, 29.0], "elements": "O Si Si O O O Si O O O O Si O Si Si O Si Si O O O Si Si O O O O O O O O O Si O O O Si Si O O O Si O O O O Si O Si O Si O O O O Si O O Si Si O O Si Si O O Si O Si O O O Hf O O Hf O O Hf O O O Hf Hf Hf O O Hf O O Hf O O Hf O O O Hf O O O O O O Hf Hf O O O O O O O O O O O Hf Hf O O O O O O Hf Hf O O Hf O O Hf Hf Hf O O O O Hf O Hf Hf Hf Mg O O O O Sc O Mg Sc Sc O O Mg Sc O O O Sc O O O Mg Sc Mg Mg O O", "tags": "110111100111101011111011101101111001010000000011000001100111110010010000122122112221122122111222111111122111211212221221112122122211222221111221111111111111111111111111111", "positions_angstrom": [[1.466, 2.47, 9.438], [1.6, 7.925, 9.234], [0.545, 3.571, 8.718], [2.942, 9.247, 13.121], [10.432, 4.519, 9.933], [8.314, 2.984, 11.894], [4.842, 1.644, 11.365], [4.433, 6.752, 5.131], [5.133, 9.379, 5.626], [9.436, 9.066, 10.495], [4.858, 5.468, 9.357], [9.997, 6.065, 10.175], [5.477, 3.081, 11.817], [8.955, 9.348, 6.767], [9.464, 8.317, 11.921], [5.259, 4.156, 5.186], [2.279, 4.72, 12.95], [5.364, 7.24, 15.5], [6.626, 3.012, 16.69], [5.585, 1.387, 9.979], [6.78, 5.048, 12.381], [8.358, 6.497, 8.021], [2.825, 10.065, 14.493], [9.121, 0.881, 13.2], [3.165, 1.538, 11.229], [4.256, 7.725, 7.568], [8.506, 6.341, 9.642], [10.067, 6.75, 11.674], [6.817, 6.023, 7.944], [1.865, 0.903, 14.241], [0.426, 6.756, 15.823], [5.728, 8.014, 14.067], [5.704, 10.374, 9.321], [9.848, 2.943, 7.743], [9.446, 10.3, 7.981], [7.078, 0.205, 15.478], [4.066, 5.213, 5.565], [1.825, 2.505, 11.021], [5.896, 3.523, 7.597], [5.955, 1.586, 5.671], [10.474, 4.151, 5.454], [6.244, 3.152, 6.051], [1.408, 8.662, 7.804], [2.59, 8.597, 5.563], [10.284, 9.016, 5.842], [8.441, 7.936, 7.341], [6.96, 3.745, 11.413], [9.092, 1.085, 10.362], [6.064, 0.06, 6.285], [7.864, 3.404, 5.864], [1.165, 8.214, 6.271], [2.559, 4.74, 5.117], [1.379, 4.453, 7.62], [7.259, 9.91, 9.438], [5.116, 0.417, 12.351], [1.242, 4.994, 6.068], [0.971, 6.608, 6.1], [2.651, 6.693, 9.279], [9.38, 1.721, 11.827], [8.825, 10.227, 9.52], [4.686, 9.392, 9.994], [7.015, 4.059, 9.855], [9.262, 3.897, 6.529], [3.867, 6.323, 8.358], [1.823, 8.752, 10.591], [5.434, 0.229, 7.785], [4.122, 8.143, 5.97], [0.261, 7.028, 9.178], [6.134, 4.733, 8.658], [9.126, 5.378, 7.171], [7.634, 10.082, 6.128], [3.843, 5.244, 7.164], [3.396, 2.084, 18.261], [5.195, 7.527, 21.954], [5.194, 10.25, 21.761], [1.501, 5.162, 19.553], [8.695, 7.527, 21.953], [6.947, 5.041, 23.715], [0.732, 8.246, 16.966], [-0.11, 6.301, 20.191], [8.697, 10.25, 21.761], [-0.056, 2.6, 23.765], [8.695, 3.748, 23.342], [8.739, 5.257, 19.581], [-0.049, 10.404, 14.577], [3.444, 5.041, 23.716], [8.693, 2.276, 21.953], [7.221, 6.582, 13.52], [3.444, 7.849, 23.768], [6.944, 2.599, 23.771], [8.796, 10.414, 19.542], [-0.033, 0.933, 20.186], [5.301, 5.854, 17.965], [8.696, 8.997, 23.344], [-0.054, 7.849, 23.767], [-0.054, 10.292, 23.718], [3.925, 7.412, 16.153], [3.61, 7.197, 18.147], [8.985, 3.742, 16.3], [2.4, 8.915, 18.234], [5.799, 5.695, 14.974], [6.924, 6.333, 20.165], [6.94, 0.867, 20.141], [-0.056, 5.042, 23.716], [1.696, 3.747, 23.342], [5.392, 4.883, 19.686], [4.933, 3.056, 19.151], [4.964, 8.331, 19.101], [6.945, 10.29, 23.718], [1.473, 1.166, 18.018], [8.681, 1.369, 18.144], [8.697, 5.001, 21.758], [3.453, 0.623, 19.927], [1.696, 10.25, 21.761], [5.196, 5.001, 21.76], [5.196, 2.276, 21.955], [7.262, 3.884, 19.505], [5.196, 3.748, 23.342], [6.944, 6.412, 22.242], [1.714, 6.467, 18.065], [0.493, 2.031, 11.826], [1.09, 3.685, 16.426], [1.696, 2.275, 21.953], [8.248, 6.099, 17.864], [3.445, 2.6, 23.768], [3.445, 1.161, 22.244], [-0.125, 2.529, 17.506], [6.946, 7.849, 23.77], [1.694, 5.001, 21.759], [1.695, 8.997, 23.343], [7.392, 9.266, 18.632], [3.489, 6.021, 20.004], [-0.056, 6.411, 22.241], [5.196, 8.997, 23.344], [-0.056, 1.161, 22.243], [1.695, 7.527, 21.951], [3.445, 10.291, 23.719], [2.371, 3.52, 19.053], [2.487, 6.258, 12.818], [1.508, 10.273, 19.484], [1.702, 9.339, 15.482], [6.944, 1.161, 22.244], [3.444, 6.412, 22.242], [5.345, 10.171, 19.547], [5.34, 3.96, 13.776], [10.018, 1.47, 15.695], [10.224, 4.005, 18.949], [9.652, 9.232, 16.009], [6.593, 7.737, 16.434], [7.959, 2.088, 15.26], [4.303, 10.435, 15.051], [6.712, 7.385, 18.444], [6.774, 2.261, 18.51], [5.948, 10.098, 13.92], [8.014, 8.175, 12.617], [8.443, 5.761, 14.738], [3.386, 9.776, 11.284], [2.172, 2.819, 15.02], [0.962, 4.221, 13.81], [6.292, 2.345, 14.269], [-0.163, 9.226, 18.768], [7.352, 5.004, 16.463], [2.256, 3.97, 11.489], [3.43, 3.907, 13.817], [0.02, 8.939, 12.982], [5.311, 1.522, 15.94], [-0.132, 5.013, 15.327], [7.782, 9.315, 16.638], [1.688, 7.895, 12.471], [3.614, 2.416, 16.331], [5.237, 0.797, 17.913]]}, "run_times": ["melt and quench of 2 cells with the learned potential PET-MAD, 64 runs (171 atoms): 2,186 to 6,576 s each on 4 vCPUs (AMD EPYC, Intel Xeon).", "r²SCAN relaxation, 127 runs (171 atoms): 106 to 808 s each on 16 vCPUs (AMD EPYC, Intel Xeon).", "HSE06 single point, 4 runs (171 atoms): 643 to 748 s each on 16 vCPUs (AMD EPYC)."]}